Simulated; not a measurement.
{"formula": "FrLiS", "space_group": "P4/nmm", "property": "electric field gradients and quadrupole couplings", "method": {"name": "r²SCAN+rVV10", "program": "dft", "known_error": "In our tests on 74 crystals, 83 quadrupole couplings of various elements lay typically 10% from the measured ones, and within 25% four times in five, though small ones can be far off."}, "notes": ["The gradients are for atoms at rest. Vzz is the tensor's principal value of largest size. A coupling is the size of eQVzz/h, for the isotope's tabulated quadrupole moment Q (Stone, IAEA, INDC(NDS)-0833, 2021).", "We haven't compared a gradient at Fr with measurement, so the known error doesn't cover it.", "The values leave out spin–orbit coupling.", "The remaining notes are on the crystal's structure and ground state.", "Nearly all the compounds of Fr from which the hull is built are copies of like elements' compounds, so a missing competing phase is likelier than usual.", "The gap in r²SCAN+rVV10 is typically 20 to 30% too narrow, by our tests."], "values": {"sites": {"Fr": {"Vzz_1e21_V_per_m2": 7.67, "asymmetry": 0.0}, "Li": {"Vzz_1e21_V_per_m2": 0.113, "asymmetry": 0.0, "Vzz_axis": "along c", "isotope": "7Li", "quadrupole_coupling_size_MHz": 0.109, "highest_NQR_line_MHz": 0.055}, "S": {"Vzz_1e21_V_per_m2": 0.66, "asymmetry": 0.0, "isotope": "33S", "quadrupole_coupling_size_MHz": 1.1, "highest_NQR_line_MHz": 0.552}}}, "structure": {"origin_choice": 2, "cell": {"a": 4.443, "c": 8.149}, "sites": [["Fr", "2c", 0.25, 0.25, 0.3374], ["Li", "2a", 0.75, 0.25, 0], ["S", "2c", 0.25, 0.25, 0.8484]], "relaxed_in": "r²SCAN+rVV10", "starting_structure": "a guess, made by putting other elements into another crystal's structure, with its cell estimated from like compounds, by learned potentials and a fit to DFT's volumes"}, "ground_state": {"method": "r²SCAN+rVV10", "program": "dft", "energy_above_hull_meV_per_atom": 0, "magnetic_order": "none"}, "run_times": {"this_property": ["r²SCAN+rVV10 single point with electric field gradients (6 atoms, 216 k-points): 12 s on 4 vCPUs (Intel Xeon)."]}}